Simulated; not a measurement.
{"property": "binding of a point defect to a dislocation", "host": "AlAs", "host_structure": "zinc-blende", "dislocation": "30° Shockley partial", "burgers_vector": "1/6⟨112⟩, 2.32 Å long", "line": "⟨110⟩", "glide_plane": "{111}", "core": "As core", "form": "glide set, with its core atoms paired along the line", "defect": "O in place of As", "series": ["Substitutes for As, and its vacancy, at the 30° Shockley partial (As core) in AlAs, by defect", "O in place of As at the dislocations of AlAs, by dislocation"], "definition": "The defect's energy in the perfect crystal less that at its best place found at the core, each over the same cell without it, so that a positive value means attraction. The defect is defined by the atoms added and removed, and may take any shape. The main value has the Fermi level at the middle of each method's own gap, and on each side the charge that HSE06 makes stable there, among those found. The cores' own bands keep their filling.", "cell": "A periodic cell of 576 atoms, 16.1 Å long along the line, has two straight dislocations of opposite sign, joined by a ribbon of intrinsic stacking fault. Each lies 19 Å from the nearest other, and the cell was strained to cancel its mean stress, except along the line. The two cores are chemically unlike, and can carry opposite charges, which shifts each one's electrostatic potential. One dislocation takes the defect.", "method": "Plane-wave PAW DFT in our DFT code, at 0 K, with no vibrations or spin–orbit coupling. Every run has a cutoff of 330 eV (the middle of its fade, and below the program's default for many elements), with our DFT code's larger frozen core for As, and Gaussian smearing of 0.01 eV. r²SCAN relaxed the structures, at its own lattice. The values in HSE06 and a dielectric-dependent r²SCAN hybrid (12.1% exact exchange, which is 1/ε∞ in r²SCAN) are single points on those. Each supercell's energy follows our DFT code's search for lower electronic states, magnetic ones included. The reference is a perfect supercell of 576 atoms with the same length along the line. Forces are under 0.02 eV/Å, at the k-point (¼, ¼, ¼). Charged cells have Kumagai and Oba's correction, with r²SCAN's static permittivity (a mean of 10.3), and the two cells are aligned by the potential at the atoms farthest from the cores. A charge counts only where our own test finds its carriers bound to the defect, and not spread through the cell or along a core. A carrier that only a hybrid's own relaxation would trap is missed.", "search": "At the core the learned potential PET-MAD made 62 relaxations, from unlike sites and from random leaps. At each charge of the main search another learned potential relaxed 42 starts. DFT relaxed 21 structures: the lowest of those and some sites picked for their strain or bonding, and at other charges its own lowest and some with a bond opened. The perfect crystal was searched likewise, with 12 in DFT.", "known_errors": "This kind of calculation missed its small check against measurements. In Si, r²SCAN binds neutral O 44% and neutral B 90% more strongly than measured, and neutral Au 53% more weakly, though measurements average over sites. A weaker check of sites, mostly against images of nitride alloys, passed with 9 of 10: in eight cases in GaN, AlN and diamond (four from one experiment) r²SCAN puts the solute on the observed side of the core, as its size alone would, and in GaN it picks the dislocation that gathers more Al, but not the one that gathers more Mg. Binding energies in other hosts, and the charge levels, are unchecked. In 15 repeats, a cell with 1.8 times the atoms changed r²SCAN's binding by 0.025 eV (3%) on average, and by up to 0.08 eV (20%) for a charged dopant in GaAs. In 5, a longer line changed it by 0.016 eV (1%) on average. In 29 random cases, two searches from different seeds, one twice as wide and neither with exchanges of atoms, gave main values within 0.05 eV in 25. For a vacancy and an interstitial in SiC they differed by 0.6 and 0.7 eV (19 and 66%). In 6 cases the energy at some charge differed by over 0.1 eV, so the other charges and the levels are less sure. On 67 bindings in 14 semiconductors, r²SCAN in VASP differed by 0.024 eV (2%) on average, and at most by 0.18 eV (43%), for Cu in InP. That leaves out five in which VASP ended in another spin state, and those in which it gave no value. In 58 tests of r²SCAN, PBEsol and RPBE on small cells, these settings gave forces within 0.5% of those at 600 eV with the default cores.", "doubts": ["A charged defect's binding here includes the electrostatic potential of a charged line, which depends on the distance to the other core, and in a real crystal on its screening."], "charge": {"at_the_core": -1, "in_the_perfect_crystal": 1}, "binding_energy_eV": {"r²SCAN": 2.27, "HSE06": 2.02, "dielectric-dependent r²SCAN hybrid": 2.22}, "agreement": "All find attraction. They span 0.25 eV, or 12% of their mean size.", "by_charge": {"+1": {"r²SCAN at the core": "3 Al at 1.89–1.90 Å, 0.0 μB", "r²SCAN in the perfect crystal": "3 Al at 1.93 Å, 0.0 μB", "binding_eV": {"r²SCAN": 0.66, "HSE06": 0.64}}, "0": {"r²SCAN at the core": "3 Al at 1.89–1.90 Å, 1.0 μB, and metastable, as freeing carriers to a band gains 0.80 eV", "r²SCAN in the perfect crystal": "3 Al at 1.90–1.91 Å, 1.0 μB"}, "−1": {"r²SCAN at the core": "3 Al at 1.87–1.93 Å, 0.0 μB", "r²SCAN in the perfect crystal": "3 Al at 1.84–1.97 Å, 0.0 μB", "binding_eV": {"r²SCAN": 2.89, "HSE06": 2.8}}, "−2": {"r²SCAN at the core": "3 Al at 1.87–1.94 Å, 1.0 μB, but not stable while the clean core is neutral, so the core itself may hold these carriers", "r²SCAN in the perfect crystal": "not calculated"}, "−3": {"r²SCAN at the core": "3 Al at 1.84–1.90 Å, 0.0 μB, but not stable while the clean core is neutral, so the core itself may hold these carriers", "r²SCAN in the perfect crystal": "leaves electrons in a band"}}, "charge_levels": {"about": "Transitions between the charges that count, in eV above the perfect crystal's valence edge, so with no shallow, hydrogen-like ones. HSE06 has only the charges that r²SCAN makes stable in or near its gap, at the core or in the crystal. The core's are given only within the window in which the clean core stays neutral, as judged by the clean array's bands and by opening a bond to trap two carriers.", "r²SCAN": {"crystal's_gap": 1.81, "in_the_perfect_crystal": {"+1/0": 1.14, "0/−1": 1.29}, "window": [0.69, 1.05], "at_the_core": "none found", "binding_eV_with_the_Fermi_level_at_the_window's_ends": [1.84, 2.56]}, "HSE06": {"crystal's_gap": 2.09, "in_the_perfect_crystal": {"+1/0": 1.41, "0/−1": 1.45}, "window": [0.68, 1.34], "at_the_core": "none found", "binding_eV_with_the_Fermi_level_at_the_window's_ends": [1.3, 2.62]}}, "by_place": {"about": "r²SCAN's binding at each unlike place that it relaxed, with the charge +1 there and in the perfect crystal. It leaves out 4 where the defect didn't hold that charge or the other dislocation changed, which may be lower.", "columns": ["x from the core's middle (Å)", "y", "the clean site's volume (% over the crystal's)", "nearest atoms", "binding (eV)"], "rows": [[0.4, -4.4, -5.0, "3 Al at 1.89–1.90 Å", 0.66], [10.0, 8.9, 0.0, "3 Al at 1.93 Å", 0.03, "between the dislocations"], [-2.7, 2.3, 6.2, "3 Al at 1.90–1.99 Å", -0.08]]}, "structures_in_r²SCAN": {"about": "Of the main states. Atoms are given in Å from the guest, with z along the line, and at the core y normal to {111}. The crystal's nearest neighbours are 2.46 Å apart. A Löwdin charge depends on its basis, and suits only a comparison of the two places.", "clean_core": {"period_ang": 8.03, "in_8.03_ang_of_line": {"rings_of_3_4_5_or_7_atoms": {"5": 3}, "atoms_without_their_four_usual_neighbours": {"As bonded to 3 Al and 1 As": 2}}, "shortest_and_longest_bonds_ang": {"Al–As": [2.41, 2.55], "As–As": [2.53, 2.53]}, "least_and_greatest_bond_angle_deg": [91, 125]}, "at_the_core": {"ang_from_the_core's_middle": 1.1, "side": "the extra half-plane's (compressed)", "clean_site's_Voronoi_volume_percent_over_the_crystal's": 4.8, "clean_site's_neighbours": {"Al": 3, "As": 1}, "electron's_potential_energy_at_the_clean_site_over_the_far_atoms'_eV": -0.79, "nearest_atoms": "3 Al at 1.87–1.93 Å", "ang_off_its_site": 0.82, "host_atoms_that_moved_over_0.3_bonds": 1, "Lowdin_charge_e": -0.81, "moment_added_to_the_cell_muB": 0.0, "charge_correction_eV": 0.06, "atoms": ["O 0.00 0.00 0.00", "Al 1.62 0.88 -0.30", "Al -0.08 -1.87 0.04", "Al -1.56 0.83 0.78", "As -0.28 0.24 3.32", "As -3.05 0.30 -1.46", "As 3.10 0.28 1.62", "As 0.96 -2.88 -1.99", "As 1.00 -2.97 1.96", "As -2.34 -2.89 0.28", "As 3.02 0.30 -2.30", "As 1.64 3.38 -0.74", "As -1.76 3.38 0.90", "As -3.43 0.33 2.42", "Al 1.93 1.11 3.62", "Al 3.29 -2.16 1.84", "Al -2.17 1.10 -3.64", "Al -3.47 -2.11 -1.73"]}, "in_the_perfect_crystal": {"nearest_atoms": "3 Al at 1.93 Å", "ang_off_its_site": 0.58, "host_atoms_that_moved_over_0.3_bonds": 0, "Lowdin_charge_e": -0.8, "moment_added_to_the_cell_muB": 0.0, "charge_correction_eV": 0.08, "atoms": ["O 0.00 0.00 0.00", "Al -1.14 0.81 1.32", "Al -0.19 -1.89 -0.32", "Al 1.72 0.81 -0.32", "As -0.24 0.17 3.51", "As 0.90 -3.04 1.56", "As 3.17 0.17 1.56", "Al -1.71 1.21 -2.97", "As 3.05 0.19 -2.37", "As 0.84 -2.94 -2.37", "As -1.37 3.31 1.44", "As -3.58 0.19 1.44", "As 1.95 3.31 -0.46", "As -2.48 -2.94 -0.46", "Al 3.23 -2.28 1.58", "Al -0.25 -2.28 3.59", "Al 2.07 1.00 3.59"]}}, "run_times": ["r²SCAN relaxation of the host alone in the dipole's cell, with a search for lower electronic states, in our DFT code (576 atoms): 28 s on one H100.", "a search of a defect's sites and shapes, with the learned potential PET-MAD, 2 runs (576 atoms): 167 to 399 s each on 16 vCPUs (AMD EPYC, Intel Xeon).", "r²SCAN relaxation of the defect in the dipole's cell, with a search for lower electronic states, in our DFT code, 20 runs (576 atoms): 30 to 135 s each on one H100.", "relaxations with a learned potential, and not DFT, 9 runs (576 atoms): 3 to 29 s each on one shared H100.", "r²SCAN relaxation of the defect in the dipole's cell, with a search for lower electronic states, in our DFT code (576 atoms): 1,471 s on 32 vCPUs (AMD EPYC 9755).", "r²SCAN relaxation of the host after the guest has left, in the dipole's cell, with a search for lower electronic states, in our DFT code, 4 runs (576 atoms): 42 to 45 s each on one H100.", "HSE06 single point of the defect in the dipole's cell, with a search for lower electronic states, in our DFT code, 3 runs (576 atoms): 54 to 55 s each on one H100.", "HSE06 single point of the host alone in the dipole's cell, with a search for lower electronic states, in our DFT code (576 atoms): 48 s on one H100.", "r²SCAN relaxation of carriers that the clean core traps, in the dipole's cell, with a search for lower electronic states, in our DFT code, 2 runs (576 atoms): 32 to 42 s each on one H100.", "HSE06 single point of carriers that the clean core traps, in the dipole's cell, with a search for lower electronic states, in our DFT code (576 atoms): 60 s on one H100.", "dielectric-dependent r²SCAN hybrid single point of the defect in the dipole's cell, with a search for lower electronic states, in our DFT code (576 atoms): 72 s on one H100.", "dielectric-dependent r²SCAN hybrid single point of the host alone in the dipole's cell, with a search for lower electronic states, in our DFT code (576 atoms): 67 s on one H100.", "r²SCAN relaxation of the host alone in the perfect supercell, with a search for lower electronic states, in our DFT code (576 atoms): 24 s on one H100.", "r²SCAN relaxation of the defect in the perfect supercell, with a search for lower electronic states, in our DFT code, 12 runs (576 atoms): 28 to 65 s each on one H100.", "HSE06 single point of the defect in the perfect supercell, with a search for lower electronic states, in our DFT code, 3 runs (576 atoms): 51 to 53 s each on one H100.", "HSE06 single point of the host alone in the perfect supercell, with a search for lower electronic states, in our DFT code (576 atoms): 50 s on one H100.", "dielectric-dependent r²SCAN hybrid single point of the defect in the perfect supercell, with a search for lower electronic states, in our DFT code (576 atoms): 70 s on one H100.", "dielectric-dependent r²SCAN hybrid single point of the host alone in the perfect supercell, with a search for lower electronic states, in our DFT code (576 atoms): 72 s on one H100."]}